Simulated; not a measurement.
{"formula": "Cr2ZrSbO8", "space_group": "Cmmm", "property": "relaxed structure and formation energy", "method": {"name": "r²SCAN+U (U = 1 eV on Cr)", "program": "dft", "known_error": "On oxides and halides with a U in our tests, it missed measured formation enthalpies by 0.03 eV per atom and volumes by 1% on average. Its competing phases and elements may have used any of our builds. Put on one zero, their energies agreed within 0.13 meV per atom in nine of ten, but about one magnetic run in fifty ended in another state."}, "notes": ["A learned potential took the relaxation's first steps, and DFT finished it. No distortion of lower symmetry was looked for, except any that an order of spins or orbitals brings, so the crystal may be unstable against one.", "The values with spin–orbit coupling rest on a further run, with no atom moved and the spins started along c. All the others leave it out.", "The hull is built from a list of measured and predicted phases of these elements, in the same method. Most of those were relaxed by a learned potential and then loosely by DFT, which in a few left the potential's cell as it was.", "The energies of the metals with a U, and of O₂, F₂ and Cl₂, each have a shift that is fitted to measured formation enthalpies.", "The states at the Fermi level are averaged over about 0.1 eV.", "A label such as O1 counts that element's sites, in the structure's order.", "Our list of phases has no other structure of this formula, so none was compared.", "r²SCAN+U can choose the wrong magnetic order, or give one to a crystal that really has none."], "caution": "Some of these results are doubtful; see the notes after them.", "structure": {"cell": {"a": 6.519, "b": 6.518, "c": 6.215}, "sites": [["Cr", "4k", 0, 0, 0.25], ["Zr", "2b", 0.5, 0, 0], ["Sb", "2c", 0.5, 0, 0.5], ["O", "4g", 0.1821, 0, 0], ["O", "4h", 0.1932, 0, 0.5], ["O", "8n", 0, 0.2993, 0.2608]], "relaxed_in": "r²SCAN+U (U = 1 eV on Cr)", "before_relaxation": {"source": "a calculated one from the Alexandria database", "space_group": "Cmmm", "cell": {"a": 6.625, "b": 6.631, "c": 6.32}, "sites": [["Cr", "4k", 0, 0, 0.2506], ["Zr", "2b", 0.5, 0, 0], ["Sb", "2c", 0.5, 0, 0.5], ["O", "4g", 0.1831, 0, 0], ["O", "4h", 0.1937, 0, 0.5], ["O", "8n", 0, 0.3012, 0.2606]]}}, "values": {"formation_energy_eV_per_atom": -2.388, "energy_above_hull_meV_per_atom": 90, "band_gap_eV": 0.0, "states_at_fermi_level_per_eV_per_atom": 0.3, "unenhanced_sommerfeld_coefficient_mJ_per_K2_per_mol_of_atoms": 0.7, "density_g_per_cm3": 5.6, "volume_Å3_per_atom": 11.0, "magnetic_order": "ferromagnetic", "kind_of_order_is_decided_in_this_method": true, "net_moment_μB_per_formula_unit": 5.0, "formation_energy_with_spin_orbit_eV_per_atom": -2.384, "band_gap_with_spin_orbit_eV": 0.0, "states_at_fermi_level_with_spin_orbit_per_eV_per_atom": 0.3, "dimensions_of_bonding": 3, "is_polar": false, "nearest_neighbours_Å": {"Cr–O": 1.95, "Sb–O": 1.98, "Zr–O": 2.07}, "neighbours": {"Cr": "6 O (2 at 1.95, 2 at 1.96 and 2 at 2.00 Å) [CrO₆ octahedron, angles 75 to 104°]", "Zr": "6 O (2 at 2.07 and 4 at 2.08 Å) [ZrO₆ octahedron, angles 78 to 102°]", "Sb": "6 O (4 at 1.98 and 2 at 2.00 Å) [SbO₆ octahedron, angles 83 to 97°]", "O1": "2 Cr at 1.96 Å and 1 Zr at 2.07 Å", "O2": "1 Sb at 2.00 Å and 2 Cr at 2.00 Å", "O3": "1 Cr at 1.95 Å, 1 Sb at 1.98 Å and 1 Zr at 2.08 Å"}, "shortest_distances_of_other_pairs_Å": {"Cr–Cr": 3.11, "Zr–Sb": 3.11, "Cr–Sb": 3.61, "Cr–Zr": 3.61}, "lowest_mixture_of_other_formulas": [{"formula": "CrSbO4", "space_group": "I4_1md", "share_of_atoms": 0.5, "formation_energy_eV_per_atom": -1.996, "structure_is_by_analogy": true}, {"formula": "CrO2", "space_group": "P4_2/mnm", "share_of_atoms": 0.25, "formation_energy_eV_per_atom": -2.077, "structure_is_from": "the Materials Project"}, {"formula": "ZrO2", "space_group": "P2_1/c", "share_of_atoms": 0.25, "formation_energy_eV_per_atom": -3.841, "structure_is_from": "the Materials Project"}], "energy_above_that_mixture_meV_per_atom": 90}, "notes_on_the_results": {"notes": ["Through its 6 O, Cr shares edges with 2 Cr, and corners with 4 Zr and 4 Sb. Through its 6 O, Zr shares edges with 2 Sb, and corners with 8 Cr. Through its 6 O, Sb shares edges with 2 Zr, and corners with 8 Cr.", "The formation energy is relative to Cr's fitted energy, ω-Zr (not its usual form), rhombohedral Sb and O₂'s fitted energy.", "Occupations of the d shells' natural orbitals, out of 1 for each spin, with U = 1 eV on Cr: Cr, majority 0.98, 0.88, 0.85, 0.34 × 2 and minority 0.26, 0.25, 0.11 × 2, 0.08.", "The electrons with a U may settle in several states, and this is the lowest that a search found in this cell.", "Its Fermi level lies about 0.6 eV below a gap of about 1.3 eV, with 1 hole between them for every 12 atoms.", "The crystal comes out as a metal with its U, which suits insulators: a U favours moments, and an order of charges or orbitals that would open a gap can be missed."]}, "run_times": {"relaxation_and_ground_state": ["The learned potential PET-OMat, first guess at the structure, which DFT may not use (12 atoms): 8 s on 4 vCPUs (AMD EPYC).", "r²SCAN+U single point, 18 runs (12 atoms): from 8 s (32 k-points, spin-polarised, light settings) to 26 s (192 k-points, spin-polarised, light settings) on 4 vCPUs (AMD EPYC), summing to 4.2 min.", "r²SCAN+U single point, 15 runs (spin-polarised): from 12 s (24 atoms, 96 k-points, light settings) to 2.0 min (48 atoms, 192 k-points) on 16 vCPUs (AMD EPYC), summing to 6.5 min.", "r²SCAN+U search for the lowest filling of the orbitals, 2 runs (12 atoms, 32 k-points, spin-polarised, light settings): 11 s each on 4 vCPUs (AMD EPYC).", "r²SCAN+U relaxation, 4 runs (spin-polarised): from 16 s (12 atoms, 256 k-points, 6 steps) to 4.1 min (48 atoms, 192 k-points, 6 steps) on 16 vCPUs (AMD EPYC), summing to 5.4 min.", "r²SCAN+U single point (24 atoms, 5×5×5 k-mesh, spin-polarised, light settings): 28 s on 16 vCPUs (AMD EPYC).", "r²SCAN+U single point with band energies, 2 runs (12 atoms, 768 k-points, spin-polarised): 14 s (bands at 4 k-points) and 23 s (bands at 260 k-points) on 16 vCPUs (AMD EPYC).", "r²SCAN+U single point with density of states (12 atoms, 245 k-points, 1,960-point k-mesh for the density of states, spin-polarised): 14 s on 16 vCPUs (AMD EPYC).", "r²SCAN+U+SOC single point with density of states (12 atoms, 245 k-points, 1,960-point k-mesh for the density of states): 48 s on 16 vCPUs (AMD EPYC).", "Together these used 4.0 vCPU-hours."]}}